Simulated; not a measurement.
{"property": "cleavage", "host": "PtAl2", "host_structure": "fluorite-type", "plane": "(1 1 1)", "series": ["The cleavage of fluorite-type PtAl2", "The cleavage of fluorite-type crystals on (1 1 1)"], "definition": "The work of separation is the energy to part the crystal at a cut, per unit area, and so is the sum of the two new faces' energies. The rigid one moves the two sides apart with no atom relaxed, and the traction is its slope with the opening. The cut is the one with the lowest relaxed work that was found in the plane's own cell, and the lowest work also counts any wider cell that was searched. Griffith's toughness is the stress intensity at which a sharp mode-I crack on this plane releases the lowest work, by anisotropic elasticity in plane strain. It is given as a range over the directions of the crack's front. It leaves out lattice trapping and plastic flow, so a ductile metal's real toughness is far higher. The z axis is the plane's normal, so a slab's upper face is (1 1 1).", "method": "r²SCAN in VASP 6.6.1 (a patched build), on 15 atoms that are 17.0 Å thick, in a cell of 4.17 × 4.17 Å at 60°, with about 12.5 Å of vacuum once they're apart. The learned potential PET-MAD ranked 5 cuts of the plane's own cell, and searched the lowest for other forms, in 40 relaxations from shakes and bursts of heat. It searched 1 doubled cell and the 2×2 one likewise, for reconstructions and stepped cuts, in 818 more. r²SCAN then relaxed the starts that are listed, and every value and structure here is DFT's. No atom was added or removed, and a reconstruction of a longer period would be missed. Proposed forms in which a layer peels off were left out, since in a metastable crystal they begin another phase. So were clean faces on which the search's heat or hard shakes had put an atom on another element's site, or sunk one metal below another, which takes diffusion. The slab's middle, with 3 of its atoms, was held as in the crystal. The rest was relaxed on 48 k-points, and the energy is on 144 k-points, with Methfessel–Paxton smearing of 0.2 eV and, where its faces differ, a dipole correction. A relaxation had that only if the slab has a gap and its two vacuum levels differ by over 1 eV. The closed cell has the same points in the plane, and its cut was opened by lengthening its third vector, with fewer points along that as it opens, which can move the curve's tail by up to 3% of the work. All values are from plane waves to 600 eV and the PAW datasets Pt_sv_GW and Al. Stresses were corrected for the basis's Pulay stress. Moments, parallel on each face, were tried on any d elements among the atoms that lose bonds. A magnetic state is given if it's over 4 meV lower, so where moments are just setting in, a traction can be too high by a few per cent of the peak. PBEsol, RPBE and r²SCAN+rVV10 repeated the key energies, and the traction at r²SCAN's peak, as single points on its structures, strained to their own lattices, but for r²SCAN+rVV10, which is on r²SCAN's. The other functionals had the starting moments of r²SCAN's magnetic states, and tried no others. Bader's charges are from critic2. Neighbours are listed out to 3.12 Å, or to 1.22 times the nearest one's distance if that is more, and gaps are those on the k-mesh. There is no spin–orbit coupling, zero-point motion or temperature.", "known_errors": "The main method missed its check against published measurements, most of them taken from abstracts or at second hand: Griffith's toughness was off by 64% (1.3 MPa√m) at the median of 12 measured planes of metallic crystals, and too low in 9, as plastic flow adds to the real one, and the order was right in 60% of the pairs whose measurements differ by over 30%. The plane of lowest toughness was one that is seen to cleave most readily in 36 of 47 crystals. In a sample of planes, a finer k-mesh or a thicker slab moved the work by under 1%, but by 3% where a face reconstructs deeply. Single points in a second code, our DFT code, on the same structures gave most works within 2%, and all within about 4%. With dispersion a slab still attracts its images: twice the vacuum raised such functionals' works by up to 0.013 J/m², which is 3% of a layered crystal's. A harder search of the wider cells was then added wherever a wider form competes, except in metallic elements, but such a plane may have a still lower one. The traction is that of the cut of the lowest rigid work, and on the learned potential another cut's peak is over 10% lower in 4% of planes.", "rigid_work_of_separation_J_per_m2": {"r2SCAN": 2.8, "PBEsol": 2.79, "RPBE": 2.26, "r2SCAN+rVV10": 3.17}, "relaxed_work_of_separation_J_per_m2": {"r2SCAN": 2.57, "PBEsol": 2.6, "RPBE": 2.06, "r2SCAN+rVV10": 2.93}, "agreement_on_the_lowest_work": "The methods span 0.87 J/m², or 34% of their mean size.", "peak_traction_GPa": {"r2SCAN": 18.6, "PBEsol": 18.3, "RPBE": 15.8, "r2SCAN+rVV10": 19.4}, "agreement_on_the_traction": "The methods span 3.6 GPa, or 20% of their mean size.", "opening_at_the_peak_r2SCAN_ang": 0.51, "Griffith_toughness_r2SCAN_MPa_sqrt_m": [0.6, 0.6], "stiffness_along_the_normal_r2SCAN_GPa": 210, "cut": {"bonds_broken_in_the_cell": "2 Pt–Al of 2.55 Å, 3 Al–Al of 2.95 Å", "outermost_atoms": "1 Al on both faces", "gap_between_its_atomic_planes_ang": 1.7, "bonds_broken_per_nm2": 33.2, "rigid_work_per_broken_bond_r2SCAN_eV": 0.53}, "perfect_crystal_r2SCAN": {"space_group": "Fm-3m (225)", "conventional_cell_to_which_the_indices_refer": {"a_ang": 5.899}, "atoms": [{"element": "Al", "neighbours_ang": "4 Pt at 2.554, 6 Al at 2.949", "bader_charge_e": 1.93}, {"element": "Pt", "neighbours_ang": "8 Al at 2.554", "bader_charge_e": -3.87}]}, "rigid_opening_r2SCAN": {"columns": ["opening_ang", "energy_J_per_m2", "traction_GPa"], "rows": ["0 | 0.0 | 0.0", "0.15 | 0.095 | 11.4", "0.3 | 0.311 | 16.7", "0.45 | 0.577 | 18.5", "0.51 | 0.688 | 18.6", "0.6 | 0.854 | 18.4", "0.8 | 1.207 | 16.8", "1.05 | 1.591 | 13.8", "1.4 | 2.003 | 9.86", "1.9 | 2.381 | 5.59", "2.6 | 2.642 | 2.3", "3.6 | 2.768 | 0.57", "apart | 2.803 | –"]}, "starts_on_the_coarser_mesh_r2SCAN": [{"start": "the rigid cut", "work_J_per_m2": 2.57, "ended": "as the one given"}, {"start": "a shake of the best", "work_J_per_m2": 2.57}], "relaxed_slab_r2SCAN": {"work_function_eV": 4.18, "outermost_atoms_of_either_face": [{"element": "Al", "depth_ang": 0.0, "moved_outwards_ang": -0.27, "moved_sideways_ang": 0.0, "neighbours_ang": "3 Pt at 2.486, 3 Al at 2.800", "bader_charge_e": 1.7}, {"element": "Pt", "depth_ang": 0.62, "moved_outwards_ang": -0.03, "moved_sideways_ang": 0.0, "neighbours_ang": "3 Al at 2.486, 1 Al at 2.518, 3 Al at 2.542", "bader_charge_e": -3.67}, {"element": "Al", "depth_ang": 1.43, "moved_outwards_ang": 0.01, "moved_sideways_ang": 0.0, "neighbours_ang": "4 Pt at 2.540, 3 Al at 2.800, 3 Al at 2.951", "bader_charge_e": 1.96}], "structure": {"cell_ang": [[4.171, 0.0, 0.0], [2.086, 3.612, 0.0], [0.0, 0.0, 27.8]], "atoms_ang": ["Al 0.000 0.000 6.517", "Pt 2.086 1.204 7.133", "Al -2.086 -1.204 7.946", "Al 2.086 1.204 9.652", "Pt 4.171 2.408 10.480", "Al 0.000 0.000 11.384", "Al 4.171 2.408 13.062", "Pt 6.257 3.612 13.913", "Al 2.086 1.204 14.764", "Al 6.257 3.612 16.442", "Pt 8.342 4.816 17.346", "Al 4.171 2.408 18.174", "Al 8.342 4.816 19.880", "Pt 10.428 6.021 20.693", "Al 6.257 3.612 21.309"]}}, "run_times": ["r²SCAN relaxation of the crystal, in VASP (3 atoms): 270 s on 16 vCPUs (AMD EPYC).", "a search of cuts and their faces on the learned potential PET-MAD (15 atoms): 121 s on 16 vCPUs (AMD EPYC).", "r²SCAN relaxation of a slab, in VASP (15 atoms): 355 s on 16 vCPUs (AMD EPYC).", "r²SCAN trial of moments, in VASP (15 atoms): 355 s on 16 vCPUs (Intel Xeon).", "r²SCAN relaxation of a slab, from a shake, in VASP (15 atoms): 728 s on 16 vCPUs (AMD EPYC).", "r²SCAN single point of the closed cell, in VASP (15 atoms): 302 s on 16 vCPUs (AMD EPYC).", "r²SCAN single point of a slab, in VASP, 2 runs (15 atoms): 216 to 764 s each on 16 vCPUs (AMD EPYC, Intel Xeon).", "r²SCAN single point of a partly opened cut, in VASP, 11 runs (15 atoms): 201 to 403 s each on 16 vCPUs (AMD EPYC, Intel Xeon).", "PBEsol relaxation of the crystal, in VASP (3 atoms): 20 s on 16 vCPUs (Intel Xeon).", "PBEsol single point of the closed cell, in VASP (15 atoms): 85 s on 16 vCPUs (Intel Xeon).", "PBEsol single point of a slab, in VASP, 2 runs (15 atoms): 107 to 108 s each on 16 vCPUs (AMD EPYC, Intel Xeon).", "PBEsol single point of a partly opened cut, in VASP (15 atoms): 95 s on 16 vCPUs (AMD EPYC).", "RPBE relaxation of the crystal, in VASP (3 atoms): 33 s on 16 vCPUs (AMD EPYC).", "RPBE single point of the closed cell, in VASP (15 atoms): 118 s on 16 vCPUs (AMD EPYC).", "RPBE single point of a slab, in VASP, 2 runs (15 atoms): 120 to 123 s each on 16 vCPUs (Intel Xeon).", "RPBE single point of a partly opened cut, in VASP (15 atoms): 139 s on 16 vCPUs (AMD EPYC).", "r²SCAN+rVV10 single point of the closed cell, in VASP (15 atoms): 269 s on 16 vCPUs (AMD EPYC).", "r²SCAN+rVV10 single point of a slab, in VASP, 2 runs (15 atoms): 237 to 332 s each on 16 vCPUs (AMD EPYC, Intel Xeon).", "r²SCAN+rVV10 single point of a partly opened cut, in VASP (15 atoms): 645 s on 16 vCPUs (AMD EPYC).", "a search of faces in a wider cell on the learned potential PET-MAD, 4 runs (30 to 60 atoms): 234 to 1,962 s each on 16 vCPUs (AMD EPYC, Intel Xeon).", "r²SCAN phonons and stiffness of the unstrained crystal, in VASP (24 atoms): 1,418 s on 32 vCPUs (AMD EPYC)."]}